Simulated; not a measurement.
{"formula": "K4GeSe4", "space_group": "P-43n", "property": "point defect", "of": {"defect": "interstitial H"}, "method": {"name": "r²SCAN+rVV10 supercell at one k-point, searched from several starting structures in PBEsol, corrected for its size, and set against HSE06's band edges", "program": "VASP 6.6.1, with our DFT code for the band edges and the permittivity, and pydefect 0.10.1 for the correction"}, "notes": ["Charges from +1 to −1 were calculated, in a supercell of 72 atoms whose images lie 13.2 Å apart. There, at one mean-value k-point, away from Γ, VASP relaxed twelve defect structures with PBEsol, and then, with r²SCAN+rVV10, the best at each charge that the defect held. A relaxation stops, often at its first step in the second functional, once it is predicted to gain under 4 meV more in the first or 8 meV in the second, and that gain is counted. One that runs out of steps may have up to 50 meV left. The size correction (after Kumagai and Oba) uses a static permittivity of 6.6.", "H₂ is taken as no richer than at 1000 K and 1 bar, and all else is at 0 K.", "Only its likeliest places were calculated, so a lower one may have been missed. Only the nearest neighbours are listed, so longer bonds may be left out. HSE06 often makes so wide a gap too narrow, by a few tenths of an eV or, in the widest, by over 2 eV, so levels may lie further from one edge or both than is given, and one just inside the true gap may be missed. The edges' error also passes into the formation energies of charged states, and of those with a shallow or localised carrier.", "The remaining notes are on the crystal's structure and ground state.", "The gap in r²SCAN+rVV10 is typically 20 to 30% too narrow, by our tests."], "structure": {"cell": {"a": 13.19}, "sites": [["K", "8e", 0.1498, 0.1498, 0.1498], ["K", "24i", 0.089, 0.3507, 0.8677], ["Ge", "2a", 0, 0, 0], ["Ge", "6c", 0.25, 0.5, 0], ["Se", "8e", 0.3969, 0.3969, 0.3969], ["Se", "24i", 0.0984, 0.3472, 0.614]], "relaxed_in": "r²SCAN+rVV10", "starting_structure": "a calculated one from the Materials Project"}, "values": {"host_band_gap_eV": 3.23, "stable_charges": [1, 0, -1], "transition_levels": [{"charges": "+1/0", "above_valence_band_eV": 2.06, "below_conduction_band_eV": 1.17}, {"charges": "0/-1", "above_valence_band_eV": 2.34, "below_conduction_band_eV": 0.89}], "formation_energy_with_fermi_level_at_valence_band_top_eV": {"+1": 0.08, "0": 2.14, "-1": 4.48}, "formation_energy_with_fermi_level_in_mid_gap_eV": 1.7, "growth_for_these_energies": {"favours_the_defect": "most", "chemical_potentials_from_elements_at_0_K_eV": {"H": -0.71}, "in_equilibrium_with": ["H₂ gas at 1000 K and 1 bar"]}, "unpaired_electrons": {"+1": 0, "0": 1, "-1": 0}, "capture_of_a_carrier": {"charge_before": 0, "captures": "hole", "zero_phonon_line_eV": 2.06, "relaxation_energy_eV": 0.96, "mean_phonon_energy_meV": 20, "huang_rhys_factor": 47.2, "classical_barrier_to_nonradiative_capture_eV": 0.32, "emission_peak_if_radiative_eV": 1.11, "emission_width_at_300_K_eV": 0.54}}, "ground_state": {"method": "r²SCAN+rVV10", "program": "our DFT code", "energy_above_hull_meV_per_atom": 0, "magnetic_order": "none"}, "notes_on_the_results": {"notes": ["Aligned by the mean electrostatic potential, HSE06's valence-band top lies 0.35 eV below r²SCAN+rVV10's, and its conduction-band bottom 0.26 eV above r²SCAN+rVV10's, whose gap is 2.62 eV with the supercell's settings. Unless it is said below, a deep level stays put while those edges move, so its depth changes by that edge's shift.", "At a charge of +1, it has 1 Se at 1.52 Å. At a charge of 0, with one unpaired electron and 78% of the atoms' spin on one Ge and three Se, it has 1 Se at 1.49 Å. At a charge of −1, it has 1 Se at 1.45 Å, and one Se atom has moved 0.9 Å off its site.", "At a charge of 0 the defect can capture a hole from the valence-band top, which frees 2.06 eV. The atoms then move, by 6.8 amu^½ Å in mass-weighted distance, and give 0.96 eV to phonons, so the emission peaks at 1.11 eV. Of that relaxation, 0.16 eV is the correction for the cell's size, mostly for the ions' polarisation beyond it. The motion and its forces are only those within the cell. By the forces that set off that motion, the phonons' mean energy is 20 meV, and so the Huang–Rhys factor is 47. That makes the band 0.33 eV wide at half its height in the cold, and 0.54 eV at 300 K. The two states' parabolas cross 0.32 eV up, which is the classical barrier to capture without light. Any error in HSE06's gap passes into these energies. Stiff modes rule the phonons' mean energy, so the Huang–Rhys factor is a lower bound. The hole is taken from its band's edge, though by this method it first traps itself in this crystal, by 0.50 eV, which would lower the zero-phonon line by as much. In our tests in GaN, this method's emission peaks were 0.15 to 0.9 eV too low.", "In r²SCAN+rVV10 the lowest state at a charge of −1 came from the proton's own structure, and lies 0.36 eV below the best from the other starting structures. From +1 to that state the H stays bonded to Se, and one Ge–Se bond lengthens from 2.50 to 3.36 Å.", "H is bonded at −1 as it is at +1, so it isn't a hydride there, and the two electrons are on the host."], "on_the_method": {"known_error": "This sort of defect wasn't checked systematically, but donors' levels deeper than 0.1 eV were 0.4 eV from measured ones on average, and anion vacancies' 0.6 eV; formation energies were 0.5 eV off for Schottky and Frenkel pairs, nearly all in halides, and a like calculation of neutral oxygen vacancies was 0.8 eV off."}}, "run_times": {"this_property": ["Our DFT code, r²SCAN single point (72 atoms, 4 k-points): 59 s on 4 vCPUs (Intel Xeon).", "Our DFT code, r²SCAN single point (72 atoms, 3×3×3 k-mesh): 55 s on 16 vCPUs (Intel Xeon).", "Our DFT code, r²SCAN single point with band energies, 4 runs (72 atoms): from 40 s (4 k-points, bands at 7 k-points) to 63 s (4 k-points, bands at 6 k-points) on 16 vCPUs (Intel Xeon), summing to 3.5 min.", "Our DFT code, HSE06 single point with band energies (72 atoms, 4 k-points, bands at 1 k-point): 46 min on 32 vCPUs (Intel Xeon).", "Our DFT code, r²SCAN DFPT Γ-point phonons, permittivity and Born charges with their ground state (72 atoms, 2×2×2 k-mesh, 4×4×4 k-mesh for the field's response in a reduced basis): 2.3 h on 32 vCPUs (Intel Xeon).", "pydefect, finite-size charge corrections, 15 runs: 2 to 5 s each on 4 vCPUs, summing to 48 s.", "Its runs, timed or not, include those on the perfect crystal, and any on an element, but not those behind its hull of competing phases."]}}